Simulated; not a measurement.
{"formula": "BiCuPtS3", "space_group": "P2_12_12_1", "property": "point defect", "of": {"defect": "F on S's site", "site": ["S", "4a", 0.2392, 0.1266, 0.9109]}, "method": {"name": "HSE06 supercell at one k-point, with the atoms held where r²SCAN left them after a search in PBEsol, and corrected for its size", "program": "VASP 6.6.1, with our DFT code for the band gap and the permittivities, and pydefect 0.10.1 for the correction", "known_error": "Twenty donors' levels were 0.13 eV from measured ones on average, but the eight deeper than 0.1 eV were 0.3 off and the worst 1.2."}, "notes": ["Only the nearest neighbours are listed, so longer bonds may be left out.", "The remaining notes are on the crystal's structure and ground state.", "The ground state's band edges weren't searched for again with spin–orbit coupling, so its gap with that may be too wide. The ground state's two gaps alone don't show whether spin–orbit coupling has inverted the bands.", "r²SCAN puts Cu's and Ag's filled d levels too high, so such a compound's gap is typically 0.6 to 1.1 eV too narrow, and can close.", "With spin–orbit coupling a gap in r²SCAN is usually too narrow, unless the bands are inverted, so it needn't be nearer the real one than the gap without."], "structure": {"cell": {"a": 4.951, "b": 7.755, "c": 12.642}, "sites": [["Bi", "4a", 0.0901, 0.1191, 0.1307], ["Cu", "4a", 0.0226, 0.119, 0.4389], ["Pt", "4a", 0.0049, 0.6324, 0.7496], ["S", "4a", 0.2342, 0.6357, 0.9127], ["S", "4a", 0.2392, 0.1266, 0.9109], ["S", "4a", 0.2379, 0.3809, 0.704]], "relaxed_in": "r²SCAN", "starting_structure": "a calculated one from the Materials Project"}, "values": {"host_band_gap_eV": 1.28, "stable_charges": [1, -1], "transition_levels": [{"charges": "+1/-1", "above_valence_band_eV": 0.89, "below_conduction_band_eV": 0.39}]}, "ground_state": {"method": "r²SCAN", "program": "our DFT code", "energy_above_hull_meV_per_atom": 0, "magnetic_order": "none"}, "notes_on_the_results": {"notes": ["Charges from +1 to −1 were calculated, in a supercell of 96 atoms whose images lie 12.6 Å apart. There, at one mean-value k-point, away from Γ, VASP relaxed 14 defect structures with PBEsol, and then, with r²SCAN, the best at each charge that the defect held. A relaxation stops, often at its first step in the second functional, once it is predicted to gain under 4 meV more in the first or 8 meV in the second, and that gain is counted. One that runs out of steps may have up to 50 meV left. The size correction (after Kumagai and Oba) uses a static permittivity of 26 to 30 by axis. Of three sites it is on the one that is lowest at a charge of +1, by 0.13 and 0.44 eV in PBEsol. Its other charges were started only there, and on another site its levels may differ.", "VASP then ran HSE06 on three of the defect's structures and on the perfect cell, with the atoms held. Those are the states that were stable in r²SCAN or might become so, and the hybrid hasn't tested any other charge. The valence-band top is the perfect cell's highest level, moved by r²SCAN's step from its k-point to the true top, and the gap of 1.3 eV is HSE06's by our DFT code. These values leave out spin–orbit coupling, which narrows the ground state's gap by 0.21 eV.", "As the Fermi level rises through the gap, the defect's charge goes from +1 to −1. (+1/−1) lies 0.89 eV above the valence-band top and 0.39 eV below the conduction-band bottom. It takes more than one electron at once (negative U), and there the charge 0 lies 0.20 eV higher.", "Counting from the valence-band top, the study from r²SCAN's energies, in the same gap, has (+1/−1) at 0.93 eV.", "At a charge of +1, it has 1 Pt at 2.19 Å and 2 Bi at 2.44 to 3.05 Å, where S had 1 Cu at 2.27 Å, 1 Pt at 2.36 Å and 2 Bi at 2.68 to 2.88 Å (of which 1 Cu is now 3.28 Å away), and lies 0.4 Å off the site, and one Cu atom has moved 0.7 Å away from the defect's site. At a charge of −1, it has 2 Bi at 2.26 to 2.47 Å and 1 Cu at 2.29 Å, where S had 1 Cu at 2.27 Å, 1 Pt at 2.36 Å and 2 Bi at 2.68 to 2.88 Å (of which 1 Pt is now 3.38 Å away), and lies 1.0 Å off the site, and one Bi atom has moved 1.0 Å towards the defect's site.", "Not every starting structure settled in the search for a distortion that traps an electron at a charge of +1, so a lower state at a charge of 0 may have been missed. At a charge of −1 the extra electrons spread widely from each of the search's usual starting structures that settled in PBEsol, whose conduction band lies too low. So four distorted starting structures were relaxed again at a k-point where that band lies 0.25 eV higher. The lowest structure that kept those electrons localised was relaxed in r²SCAN at the usual k-point, and kept them there too."]}, "run_times": {"this_property": ["Our DFT code, r²SCAN single point (24 atoms, 24 k-points): 28 s on 4 vCPUs (AMD EPYC).", "Our DFT code, HSE06 single point with band energies (24 atoms, 54 k-points, bands at 7 k-points): 7.6 min on 32 vCPUs (AMD EPYC).", "Our DFT code, r²SCAN single point with band energies (24 atoms, 48 k-points, bands at 4 k-points): 53 s on 4 vCPUs (AMD EPYC).", "Our DFT code, r²SCAN DFPT Γ-point phonons, permittivity and Born charges with their ground state (24 atoms, 96 k-points, 288-point k-mesh for the density and further k-points of its own for the field's response): 14 min on 16 vCPUs (AMD EPYC).", "pydefect, finite-size charge corrections, 15 runs: 2 to 3 s each on 4 vCPUs, summing to 35 s.", "Its runs, timed or not, include those on the perfect crystal, and the semilocal search for the defect's structures."]}}